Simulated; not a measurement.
{"formula": "MnPd6Sb2", "space_group": "C2/m", "property": "Bader charges", "method": {"name": "r²SCAN, with Bader's analysis of the density", "program": "our DFT code", "known_error": "In our tests on over 100 crystals, our DFT code's and VASP's mean charges of an element differed by 0.01 e in the median, and by about 0.3 e at most, in perchlorates, where our DFT code's match a calculation with all the electrons."}, "notes": ["Sites are numbered by element in the order of the structure's list, and are given only where an element's atoms differ by 0.05 e or more.", "A Bader charge is not an oxidation state: in a salt it's usually smaller, and in an alloy it also counts how the atoms share the space.", "Our own script averages the atoms' charges, and gives any maximum of the density on a bond between two like atoms of a non-metal or metalloid to those atoms.", "Electrons between the atoms, as in an electride, count as an atom's unless the density has a maximum there.", "The values leave out spin–orbit coupling.", "The remaining notes are on the crystal's structure and ground state.", "r²SCAN can give a metal moments that are too large, or that the real one lacks, and can choose the wrong order."], "structure": {"cell": {"a": 8.728, "b": 4.213, "c": 8.283, "beta": 105.48}, "sites": [["Mn", "2a", 0, 0, 0], ["Pd", "4i", -0.0029, 0, 0.6802], ["Pd", "4i", 0.3367, 0, 0.4351], ["Pd", "4i", 0.3499, 0, 0.0876], ["Sb", "4i", 0.3155, 0, 0.7522]], "relaxed_in": "r²SCAN", "starting_structure": "a calculated one from the Alexandria database"}, "values": {"mean_charges_e": {"Mn": 0.93, "Pd": -0.31, "Sb": 0.47}, "charges_of_unlike_sites_e": {"Pd1": -0.31, "Pd2": -0.22, "Pd3": -0.41}, "mean_basin_volumes_Å3": {"Mn": 11.2, "Pd": 16.6, "Sb": 17.9}}, "ground_state": {"method": "r²SCAN", "program": "our DFT code", "energy_above_hull_meV_per_atom": 46, "magnetic_order": "antiferromagnetic"}, "run_times": {"this_property": ["Our DFT code, r²SCAN single point with Bader charges (18 atoms, 288 k-points, spin-polarised): 74 s on 16 vCPUs (AMD EPYC)."]}}